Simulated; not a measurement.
{"formula": "NbB", "space_group": "Cmcm", "property": "relaxed structure and ground state", "method": {"name": "r²SCAN+D4", "program": "dft", "in_general": "The crystal is relaxed with density functional theory in a plane-wave PAW code, using r²SCAN+D4, with spin. That is r²SCAN, a meta-GGA functional, with the D4 correction for dispersion forces. DFT starts from a learned potential's guess (PET-MAD or PET-OMat) where that lies near the starting structure, and from the starting structure too where the guess goes far. A few collinear magnetic orders are tried wherever a moment survives, and the relaxation keeps the starting symmetry unless such an order lowers it. All this is at 0 K, for perfectly ordered crystals, without zero-point energy, spin–orbit coupling or a Hubbard U. D4 adds an attraction between pairs of atoms, whose strength goes by their elements, their numbers of neighbours and their estimated charges, and a term for triples. For many elements the pairs' strength can change abruptly with the number of neighbours, which put steps of up to 40 meV per atom in the energies of their measured crystals as we scaled the cells. Such steps turned up with Be, Na, Mg, K, Ca, Cr, Mn, Fe, Co, Ni, Rb, Sr, Tc, Ru, Pd, In, Sn, Cs, Ba, Eu, Re, Os, Tl and Pb, though seldom with some of them. Smaller ones, of up to about 7 meV per atom, also turned up with some of the other elements, most often Mo and W."}, "structure": {"cell": {"a": 3.29, "b": 8.718, "c": 3.162}, "sites": [["Nb", "4c", 0, 0.1452, 0.25], ["B", "4c", 0, 0.4414, 0.25]], "relaxed_in": "r²SCAN+D4", "starting_structure": "a measured one from the Crystallography Open Database", "before_relaxation": {"space_group": "Cmcm", "cell": {"a": 3.298, "b": 8.724, "c": 3.166}, "sites": [["Nb", "4c", 0, 0.146, 0.25], ["B", "4c", 0, 0.444, 0.25]]}}, "values": {"volume_Å3_per_atom": 11.33, "density_g_per_cm3": 7.6, "formation_energy_eV_per_atom": -0.887, "band_gap_eV": 0.0, "magnetic_order": "none"}, "measured": ["Measured at an unlisted temperature: a = 3.298 Å, b = 8.724 Å and c = 3.166 Å (Acta Chemica Scandinavica, 1950; COD 1511254). The relaxed volume is 0.4% smaller. In the measured cell, the relaxed fractional coordinates put every atom within 0.03 Å of its measured place."], "notes_on_the_results": {"notes": ["Relaxed NbB: space group Cmcm, 4 atoms in the primitive cell, 11.33 Å³ per atom, 7.60 g/cm³", "Neighbours: Nb has 7 B (4 at 2.40, 2 at 2.42 and 1 at 2.58 Å) and 10 Nb at 2.92 to 3.29 Å. B has 2 B at 1.88 Å (114° apart) and 7 Nb (4 at 2.40, 2 at 2.42 and 1 at 2.58 Å).", "Formation energy: −0.887 eV per atom, from bcc Nb (space group Im-3m) and α-rhombohedral B (space group R-3m).", "Magnetism: no moments. No lower state came from starting with parallel spins.", "Band gap (r²SCAN+D4): none, so it is a metal. Its electrons could fill whole bands, but these overlap the next by at least 1.90 eV. The density of states at the Fermi level, averaged over about 0.1 eV, is 0.23 per eV per atom."]}, "run_times": {"this_calculation": ["r²SCAN+D4 single point, 4 runs (4 atoms): from 2 s (672 k-points, light settings) to 9 s (672 k-points, spin-polarised, light settings) on 4 vCPUs (AMD EPYC), summing to 20 s.", "r²SCAN+D4 relaxation (4 atoms, 864 k-points, 6 steps): 22 s on 4 vCPUs (Intel Xeon).", "r²SCAN+D4 relaxation (4 atoms, 4,480 k-points, 6 steps): 27 s on 16 vCPUs (Intel Xeon).", "r²SCAN+D4 single point with band energies (4 atoms, 972 k-points, bands at 704 k-points): 8 s on 4 vCPUs (AMD EPYC).", "Together these used 11 vCPU-minutes."]}}